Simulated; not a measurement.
{"formula": "BaPd2Al2", "space_group": "I4/mmm", "property": "relaxed structure and formation energy", "method": {"name": "r²SCAN", "program": "dft", "known_error": "On alloys and other crystals with few anions or none in our tests, it missed measured formation enthalpies by 0.05 eV per atom and volumes by 1.5% on average. Its competing phases and elements may have used any of our builds. Put on one zero, their energies agreed within 0.13 meV per atom in nine of ten, but about one magnetic run in fifty ended in another state."}, "notes": ["A learned potential took the relaxation's first steps, and DFT finished it. No distortion of lower symmetry was looked for, except any that an order of spins or orbitals brings, so the crystal may be unstable against one.", "The hull is built from a list of measured and predicted phases of these elements, in the same method. Most of those were relaxed by a learned potential and then loosely by DFT, which in a few left the potential's cell as it was.", "In our tests the cohesive energies of 22 transition metals missed by 0.4 eV per atom on average, and a compound carries its elements' errors in proportion.", "The states at the Fermi level are averaged over about 0.1 eV.", "The formation energy is relative to bcc Ba, fcc Pd (ferromagnetic in r²SCAN, unlike the real metal; the moments lower that metal by about 10 meV per Pd atom) and fcc Al.", "Our list of phases has no other structure of this formula, so none was compared."], "structure": {"cell": {"a": 4.24, "c": 12.21}, "sites": [["Ba", "2a", 0, 0, 0], ["Pd", "4e", 0, 0, 0.3631], ["Al", "4d", 0, 0.5, 0.25]], "relaxed_in": "r²SCAN", "before_relaxation": {"source": "a calculated one from the Alexandria database", "space_group": "I4/mmm", "cell": {"a": 4.322, "c": 11.897}, "sites": [["Ba", "2a", 0, 0, 0], ["Pd", "4e", 0, 0, 0.3651], ["Al", "4d", 0, 0.5, 0.25]]}}, "values": {"formation_energy_eV_per_atom": -0.692, "energy_above_hull_meV_per_atom": 64, "cohesive_energy_eV_per_atom": 4.18, "band_gap_eV": 0.0, "states_at_fermi_level_per_eV_per_atom": 0.46, "unenhanced_sommerfeld_coefficient_mJ_per_K2_per_mol_of_atoms": 1.09, "density_g_per_cm3": 6.11, "volume_Å3_per_atom": 21.95, "magnetic_order": "none", "dimensions_of_bonding": 3, "is_polar": false, "nearest_neighbours_Å": {"Pd–Al": 2.53, "Ba–Pd": 3.43}, "neighbours": {"Ba": "8 Pd at 3.43 Å and 8 Al at 3.72 Å", "Pd": "4 Al at 2.53 Å, 1 Pd at 3.34 Å and 4 Ba at 3.43 Å", "Al": "4 Pd at 2.53 Å, 4 Al at 3.00 Å and 4 Ba at 3.72 Å"}, "lowest_mixture_of_other_formulas": [{"formula": "PdAl", "space_group": "P2_13", "share_of_atoms": 0.4, "formation_energy_eV_per_atom": -0.926, "structure_is_from": "the Materials Project"}, {"formula": "BaPd2Al3", "space_group": "Cmcm", "share_of_atoms": 0.4, "formation_energy_eV_per_atom": -0.74, "structure_is_from": "OQMD"}, {"formula": "Ba2Pd", "space_group": "R3m", "share_of_atoms": 0.2, "formation_energy_eV_per_atom": -0.452, "structure_is_from": "OQMD"}], "energy_above_that_mixture_meV_per_atom": 64}, "notes_on_the_results": {"notes": ["No lower state came from starting with parallel spins."]}, "run_times": {"relaxation_and_ground_state": ["The learned potential PET-MAD, first guess at the structure, which DFT may not use (5 atoms): 15 s on 4 vCPUs (AMD EPYC).", "r²SCAN single point, 5 runs (5 atoms): from 5 s (288 k-points, light settings) to 10 s (800 k-points) on 4 vCPUs (AMD EPYC), summing to 41 s.", "r²SCAN relaxation (5 atoms, 400 k-points, 6 steps): 20 s on 4 vCPUs (AMD EPYC).", "r²SCAN single point with band energies (5 atoms, 400 k-points, bands at 184 k-points): 13 s on 4 vCPUs (AMD EPYC).", "Together these used 5.9 vCPU-minutes."]}}